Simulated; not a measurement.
{"material": "amorphous SiO₂/largely crystalline HfO₂ with an oxide layer of 75% Th and 25% Mg", "family": "dipole layers between amorphous silica and largely crystalline hafnia", "design": {"dopant": "Th", "codopant": "Mg", "share": 25}, "added_cations_1e14_per_cm2": {"Mg": 1.81, "Th": 5.44}, "method": "Learned potentials made this structure. NEP89 quenched the two films, and PET-MAD relaxed them, and then, with every mass set to 25 u, melted the middle of the stack at 5000 K, held it at 3200 K for 4.5 ps, cooled it to 1400 K in 9 ps and then to 100 K, and relaxed it. r²SCAN at 500 eV (PAW, Γ point, dipole correction) then relaxed it for up to 12 steps, towards 0.12 eV/Å. Atoms tagged 0 stayed where the potentials put them, and those tagged 2 moved as one body. The undoped stacks' and crystalline oxides' values were calculated beforehand in the DFT code, with the same PAW files. A threshold shift is the vacuum step of a blank, which is the same stack with a layer of HfO₂, less this stack's.", "check_against_measurements": "This method missed its check: for six elements, differences between mean shifts were 0.32 V off, where 0.25 was allowed and predicting no change gives 0.44. That supports a large change's direction, and not its size. The other quantities are unchecked. No measured shift was compared for Th.", "limits": "There is no silicon channel, gate metal or fixed charge, and the layer was put at the interface by hand. The potentials have no explicit long-range electrostatics. PET-MAD's energies favour large dipoles more than r²SCAN's do, so it probably exaggerates differences between layers. The slab's free faces can set its gap. The melt's height is fixed by an assumed volume for each oxide, which the added thickness mostly repeats.", "note": "This is one small glass. Its step scatters from glass to glass by 0.6 to 1.2 V, depending on the layer, so only the mean of many is a prediction. A state's shares are as the DFT code divides it among the atoms, and another division would give other shares.", "zero_of_the_shifts": "The blank only adds HfO₂ to HfO₂, which should shift nothing, yet its vacuum step lies 0.26 ± 0.05 V from that of the stack with no layer, for an unknown cause. So the zero of these shifts is unsure by about that much, and those from the blank were mostly more negative than the measured ones.", "threshold_shift_of_all_cells_V": {"mean": -0.426, "standard_error": 0.066, "cells": 126, "mean_from_the_stack_with_no_layer": -0.151}, "r2SCAN": {"vacuum_step_hafnia_less_silica_eV": -0.499, "slab_gap_eV": 4.073, "highest_filled_state_shares": {"O": 0.95, "Si": 0.0, "Hf": 0.05, "Mg": 0.0, "Th": 0.0}, "lowest_empty_state_shares": {"O": 0.41, "Si": 0.01, "Hf": 0.36, "Mg": 0.0, "Th": 0.22}, "threshold_shift_V": -1.323, "largest_force_left_eV_per_angstrom": 0.062, "dopants": {"Mg": {"effective_coordination_number": 4.18, "oxygen_bond_angstrom": 2.017, "share_of_its_oxygens_on_Si": 0.88, "share_of_its_oxygens_on_Hf": 0.25}, "Th": {"effective_coordination_number": 5.88, "oxygen_bond_angstrom": 2.343, "share_of_its_oxygens_on_Si": 0.38, "share_of_its_oxygens_on_Hf": 0.69}}, "Si_O_Si_bridges": 40, "oxygens_on_one_Si": 16, "O_O_bonds": 0}, "structure_from_the_learned_potentials": {"cell_angstrom": [10.5, 10.5, 29.0], "elements": "O O Si O O O O O O Si Si Si Si O O Si O Si O O O Si Si O O Si O O Si O O O O Si O Si Si O O Si O O O O O O O O Si O O O Si O O O O Si Si Si Si O Si Si O O O O O Si O O Hf O O Hf O Hf Hf O O O Hf Hf O O Hf O Hf O Hf O O O Hf O Hf O O O O O Hf O O O O O O O O O O O O O O O O Hf O O Hf Hf O O O Hf O O Hf Hf O O O Hf O O Hf Hf O Hf Hf Hf O O O O Mg O O Th O O Th O O O Th O O Mg Th O Th Th", "tags": "1100100101001000111011101110101010011110011010010110010101100001001110102121212121212111222222121111122122221112111121111112112222112222122121221111111111111111111111", "positions_angstrom": [[0.596, 3.596, 12.624], [4.405, 8.606, 9.938], [0.344, 5.976, 6.236], [9.718, 9.804, 5.424], [5.222, 1.837, 10.169], [4.152, 6.838, 7.922], [7.251, 0.693, 5.308], [9.032, 4.954, 11.306], [0.529, 8.757, 7.543], [6.4, 0.985, 10.88], [0.458, 9.596, 8.915], [3.5, 6.407, 6.495], [5.959, 4.401, 12.816], [6.832, 5.11, 6.786], [0.654, 3.058, 7.967], [5.507, 4.121, 6.654], [6.958, 10.413, 9.78], [10.09, 9.455, 11.855], [7.789, 5.602, 9.142], [6.113, 8.684, 7.928], [1.424, 2.079, 10.46], [4.291, 2.882, 9.306], [7.636, 5.588, 10.744], [4.323, 5.068, 6.038], [2.224, 6.294, 13.831], [1.613, 7.054, 12.498], [2.715, 1.983, 12.623], [5.189, 3.599, 8.162], [1.496, 1.958, 8.799], [5.562, 2.706, 5.782], [6.427, 4.632, 11.282], [8.28, 10.356, 7.512], [7.556, 1.856, 11.619], [6.818, 10.139, 8.195], [4.544, 0.043, 5.392], [1.877, 1.005, 11.651], [1.785, 8.971, 16.18], [5.953, 0.076, 12.198], [9.898, 9.414, 10.193], [5.759, 1.071, 5.945], [3.595, 9.379, 7.542], [5.069, 5.652, 13.325], [5.118, 2.982, 13.031], [9.48, 6.137, 7.165], [1.043, 5.793, 11.587], [8.721, 3.647, 7.516], [3.735, 7.748, 5.533], [1.77, 8.911, 9.629], [0.486, 8.895, 5.908], [3.08, 1.996, 8.504], [7.356, 7.062, 11.336], [1.92, 6.02, 6.713], [4.563, 8.34, 8.346], [4.391, 1.108, 14.689], [1.916, 9.595, 5.464], [3.575, 3.922, 10.263], [0.292, 7.362, 5.339], [2.989, 8.935, 10.651], [3.823, 2.311, 13.79], [8.717, 0.44, 6.04], [3.476, 9.358, 5.914], [0.119, 4.393, 5.757], [10.071, 3.192, 6.751], [10.26, 4.933, 12.309], [9.642, 1.796, 6.038], [0.574, 0.648, 8.539], [2.878, 7.814, 11.814], [3.011, 10.435, 11.237], [2.981, 3.38, 14.679], [8.234, 5.179, 7.653], [8.742, 9.62, 12.773], [5.866, 0.78, 7.542], [6.537, 6.148, 22.165], [3.312, 8.606, 19.085], [4.789, 7.261, 21.874], [6.645, 7.343, 18.406], [6.536, 4.775, 23.637], [4.762, 9.939, 19.559], [1.29, 3.484, 23.265], [8.161, 5.891, 17.865], [3.039, 4.775, 23.636], [0.752, 9.266, 15.004], [8.289, 8.734, 23.261], [3.133, 6.774, 18.191], [1.291, 9.99, 21.678], [2.726, 5.89, 19.969], [8.199, 4.646, 19.593], [2.221, 3.25, 18.632], [3.037, 6.148, 22.162], [3.038, 10.025, 23.637], [10.038, 0.901, 22.161], [10.038, 4.778, 23.638], [3.039, 2.334, 23.692], [6.539, 7.584, 23.69], [9.967, 7.185, 18.202], [1.29, 4.739, 21.681], [9.575, 2.275, 16.978], [9.945, 5.875, 19.962], [9.735, 7.067, 16.157], [4.826, 2.7, 17.116], [2.768, 7.666, 16.174], [8.287, 4.739, 21.682], [8.289, 3.484, 23.265], [7.617, 3.097, 16.593], [10.039, 2.336, 23.689], [3.038, 7.584, 23.688], [4.789, 2.013, 21.874], [10.039, 7.587, 23.689], [9.733, 3.527, 18.706], [9.905, 0.717, 20.075], [8.276, 8.573, 17.762], [8.287, 9.989, 21.677], [9.945, 8.645, 19.641], [5.244, 0.251, 17.708], [1.168, 6.014, 18.008], [0.854, 8.702, 17.52], [8.288, 7.264, 21.873], [3.196, 0.679, 19.983], [6.962, 6.178, 20.073], [5.429, 4.567, 17.32], [6.531, 0.858, 19.937], [6.546, 3.639, 18.956], [4.9, 9.722, 15.88], [6.538, 0.898, 22.164], [9.043, 1.116, 15.167], [8.273, 0.783, 17.894], [10.038, 10.027, 23.631], [1.29, 8.734, 23.261], [4.788, 9.986, 21.68], [1.29, 2.016, 21.874], [8.337, 9.953, 19.524], [1.166, 4.634, 19.524], [4.789, 4.737, 21.679], [6.539, 2.334, 23.69], [6.539, 10.025, 23.636], [4.789, 8.732, 23.263], [0.661, 1.084, 17.495], [8.288, 2.015, 21.873], [3.038, 0.898, 22.165], [4.048, 6.426, 14.925], [1.288, 7.264, 21.872], [6.527, 1.814, 18.073], [10.038, 6.15, 22.165], [4.789, 3.483, 23.263], [9.991, 5.484, 13.803], [0.558, 0.256, 12.164], [4.998, 6.065, 18.549], [6.512, 8.819, 19.713], [2.095, 3.846, 11.37], [0.451, 3.372, 15.988], [5.36, 8.217, 17.083], [7.328, 1.561, 13.796], [7.274, 4.045, 13.734], [3.598, 5.271, 16.606], [9.052, 9.196, 15.455], [2.848, 10.206, 16.423], [6.723, 10.057, 14.932], [4.714, 8.265, 14.383], [1.238, 10.175, 19.312], [0.377, 8.124, 12.434], [7.779, 7.519, 14.424], [1.192, 4.348, 14.453], [6.522, 8.435, 12.824], [6.044, 5.706, 15.828], [2.531, 2.251, 16.778], [8.322, 5.492, 15.386]]}, "structure_after_r2SCAN": {"cell_angstrom": [10.5, 10.5, 29.0], "elements": "O O Si O O O O O O Si Si Si Si O O Si O Si O O O Si Si O O Si O O Si O O O O Si O Si Si O O Si O O O O O O O O Si O O O Si O O O O Si Si Si Si O Si Si O O O O O Si O O Hf O O Hf O Hf Hf O O O Hf Hf O O Hf O Hf O Hf O O O Hf O Hf O O O O O Hf O O O O O O O O O O O O O O O O Hf O O Hf Hf O O O Hf O O Hf Hf O O O Hf O O Hf Hf O Hf Hf Hf O O O O Mg O O Th O O Th O O O Th O O Mg Th O Th Th", "tags": "1100100101001000111011101110101010011110011010010110010101100001001110102121212121212111222222121111122122221112111121111112112222112222122121221111111111111111111111", "positions_angstrom": [[0.519, 3.77, 12.56], [4.401, 8.655, 9.938], [0.344, 5.976, 6.236], [9.718, 9.804, 5.424], [5.117, 1.922, 10.138], [4.152, 6.838, 7.922], [7.251, 0.693, 5.308], [8.907, 4.984, 11.222], [0.529, 8.757, 7.543], [6.328, 1.132, 10.84], [0.458, 9.596, 8.915], [3.5, 6.407, 6.495], [5.719, 4.853, 12.64], [6.832, 5.11, 6.786], [0.654, 3.058, 7.967], [5.507, 4.121, 6.654], [6.911, 10.5, 9.78], [10.0, 9.54, 11.772], [7.769, 5.719, 9.074], [6.113, 8.684, 7.928], [1.411, 2.147, 10.427], [4.205, 2.937, 9.255], [7.582, 5.752, 10.66], [4.323, 5.068, 6.038], [2.097, 6.448, 13.743], [1.505, 7.166, 12.395], [2.597, 2.039, 12.658], [5.189, 3.599, 8.162], [1.49, 1.958, 8.784], [5.562, 2.706, 5.782], [6.246, 4.938, 11.113], [8.28, 10.356, 7.512], [7.401, 2.084, 11.591], [6.818, 10.139, 8.195], [4.544, 0.043, 5.392], [1.826, 1.08, 11.63], [1.565, 9.472, 15.895], [5.809, 0.274, 12.138], [9.845, 9.417, 10.117], [5.759, 1.071, 5.945], [3.595, 9.379, 7.542], [4.994, 6.229, 13.105], [4.74, 3.544, 12.8], [9.48, 6.137, 7.165], [0.916, 5.93, 11.462], [8.721, 3.647, 7.516], [3.735, 7.748, 5.533], [1.77, 8.926, 9.604], [0.486, 8.895, 5.908], [3.062, 1.984, 8.445], [7.427, 7.241, 11.226], [1.92, 6.02, 6.713], [4.563, 8.34, 8.346], [4.583, 1.618, 14.514], [1.916, 9.595, 5.464], [3.425, 4.014, 10.11], [0.292, 7.362, 5.339], [2.971, 9.014, 10.631], [3.684, 2.673, 13.686], [8.717, 0.44, 6.04], [3.476, 9.358, 5.914], [0.119, 4.393, 5.757], [10.071, 3.192, 6.751], [10.139, 5.066, 12.217], [9.642, 1.796, 6.038], [0.574, 0.648, 8.539], [2.814, 7.884, 11.764], [2.968, 10.515, 11.205], [2.784, 3.636, 14.61], [8.234, 5.179, 7.653], [8.639, 9.72, 12.634], [5.866, 0.78, 7.542], [6.222, 6.73, 21.941], [3.04, 9.18, 18.811], [4.473, 7.844, 21.65], [6.359, 7.846, 18.185], [6.22, 5.357, 23.413], [4.476, 10.508, 19.346], [0.974, 4.066, 23.041], [7.884, 6.384, 17.643], [2.724, 5.358, 23.412], [0.543, 9.736, 14.708], [7.973, 9.317, 23.037], [2.852, 7.326, 17.959], [0.976, 10.572, 21.454], [2.402, 6.514, 19.76], [7.928, 5.174, 19.378], [2.005, 3.831, 18.514], [2.722, 6.73, 21.938], [2.722, 10.607, 23.413], [9.723, 1.484, 21.937], [9.723, 5.36, 23.414], [2.723, 2.916, 23.468], [6.223, 8.166, 23.466], [9.693, 7.668, 17.958], [0.974, 5.321, 21.457], [9.349, 2.679, 16.816], [9.65, 6.413, 19.738], [9.501, 7.481, 15.93], [4.533, 3.162, 17.013], [2.512, 8.146, 15.9], [7.971, 5.322, 21.458], [7.973, 4.066, 23.04], [7.4, 3.415, 16.284], [9.723, 2.918, 23.465], [2.722, 8.166, 23.463], [4.473, 2.595, 21.65], [9.723, 8.169, 23.465], [9.438, 4.045, 18.476], [9.61, 1.207, 19.861], [7.993, 9.041, 17.54], [7.971, 10.571, 21.453], [9.656, 9.132, 19.408], [5.033, 0.674, 17.455], [0.894, 6.533, 17.782], [0.602, 9.22, 17.232], [7.972, 7.846, 21.649], [2.88, 1.226, 19.704], [6.678, 6.709, 19.838], [5.029, 5.063, 17.223], [6.206, 1.404, 19.712], [6.324, 4.143, 18.683], [4.728, 10.152, 15.633], [6.222, 1.481, 21.94], [8.861, 1.493, 15.015], [8.012, 1.248, 17.727], [9.722, 10.61, 23.406], [0.974, 9.317, 23.037], [4.472, 10.568, 21.456], [0.974, 2.598, 21.65], [8.053, 10.438, 19.317], [0.891, 5.197, 19.325], [4.474, 5.319, 21.455], [6.224, 2.916, 23.466], [6.223, 10.608, 23.412], [4.473, 9.314, 23.039], [0.432, 1.52, 17.377], [7.972, 2.597, 21.649], [2.722, 1.481, 21.941], [3.915, 6.917, 14.797], [0.972, 7.846, 21.648], [6.272, 2.296, 17.839], [9.722, 6.732, 21.941], [4.474, 4.065, 23.039], [9.816, 5.682, 13.671], [0.477, 0.334, 12.035], [4.677, 6.594, 18.418], [6.196, 9.344, 19.46], [1.948, 3.992, 11.229], [0.255, 3.768, 15.888], [5.023, 8.545, 16.78], [7.048, 1.992, 13.803], [6.989, 4.445, 13.594], [3.276, 5.764, 16.443], [8.853, 9.589, 15.223], [2.652, 10.71, 16.059], [6.605, 10.421, 14.837], [4.513, 8.73, 14.128], [0.948, 10.595, 19.144], [0.29, 8.23, 12.36], [7.487, 7.815, 14.306], [1.068, 4.698, 14.379], [6.367, 8.627, 12.595], [5.744, 6.037, 15.677], [2.283, 2.686, 16.729], [8.08, 5.862, 15.22]]}, "run_times": ["melt and quench of 2 cells with the learned potential PET-MAD, 64 runs (166 atoms): 3,061 to 6,061 s each on 4 vCPUs (AMD EPYC, Intel Xeon).", "r²SCAN relaxation, 127 runs (166 atoms): 162 to 914 s each on 16 vCPUs (AMD EPYC, Intel Xeon).", "HSE06 single point, 4 runs (166 atoms): 492 to 948 s each on 16 vCPUs (AMD EPYC, Intel Xeon)."]}